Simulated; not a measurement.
{"subject": "Si₃Ge with Te on 1.04% of the Si sites (3.8×10²⁰ cm⁻³)", "series": ["Dopants on 1.04% of the Si sites of Si₃Ge (3.8×10²⁰ cm⁻³)", "Te on Si in Si₃Ge"], "host": {"name": "Si₃Ge", "space_group": "P-4m2", "conventional_vectors_ang": {"a": [0.0, -3.886, 0.0], "b": [3.886, 0.0, 0.0], "c": [0.0, 0.0, 5.493]}, "about": "Its lattice was relaxed beforehand in our DFT code, with r²SCAN. It's an ordered model of an alloy whose real crystals are usually disordered.", "conduction_edge_at": "M", "valence_edge_at": "Γ"}, "cell": {"about": "One neutral dopant in a periodic cell with the undoped lattice, so the dopants form an ordered array, all of them substitutional, with no pairs, clusters or compensating defects. It doesn't show whether so much can be dissolved, or how much of it would be active in a real sample. In particular, one neutral dopant can't form a negative DX centre by taking another's electron.", "formula": "Ge32Si95Te", "nearest_dopants_apart_ang": 15.5, "vectors_ang": [[7.771, 7.771, 10.985], [7.771, -7.771, -10.985], [-7.771, 7.771, -10.985]]}, "structure": {"method": "r²SCAN in VASP 6.6.1 (our patched build), on a k-mesh of 3×3×3, through Γ, with our own optimiser. PBEsol first relaxed 12 starts with no symmetry in a cell of 64 atoms: the dopant on each of the 2 distinct sites, and on the best one or two, with its neighbours moved out or in, with a bond broken in either of two ways, and shaken. r²SCAN then relaxed the lowest few there, each with the symmetry that it nearly had, and the best once more with no symmetry and a bond stretched. The lowest, and up to three others that might be lower at this concentration, were then relaxed in this cell. A form with less symmetry is taken only if it's lower by about 0.03 eV. In r²SCAN, a dopant whose valence differs from the replaced atom's began with a moment, and unless one is given lost it, or was lower without it. A hybrid's own relaxation, which wasn't run, might trap a carrier that this leaves free.", "known_error": "The search can miss a lower form for a dopant with two or more spare electrons. ", "site": "Si 2g, beside 2 Si and 2 Ge", "point_group": "mm2", "keeps_the_site's_symmetry": true, "dopant's_move_ang": 0.01, "bonds_ang": ["Si 2.635", "Si 2.635", "Ge 2.712", "Ge 2.712"], "the_replaced_atom's_bonds_ang": ["Si 2.362", "Si 2.362", "Ge 2.396", "Ge 2.396"], "atoms_near_the_dopant_ang": ["Te 0.000 0.000 0.000", "Si 2.170 0.000 1.496", "Si -2.170 0.000 1.496", "Ge 0.000 -2.196 -1.591", "Ge 0.000 2.196 -1.591", "Si 1.953 -1.979 2.714", "Si -1.953 1.979 2.714", "Si 1.953 1.979 2.714", "Si -1.953 -1.979 2.714", "Si 0.000 3.937 0.026", "Si 0.000 -3.937 0.026", "Si 3.938 0.000 -0.025", "Si -3.938 0.000 -0.025", "Si -1.994 1.950 -2.856", "Si 1.994 -1.950 -2.856", "Si 1.994 1.950 -2.856", "Si -1.994 -1.950 -2.856"], "other_forms": [{"energy_over_it_eV": 0.22, "site": "Si 1c, beside 4 Si", "point_group": "-42m", "keeps_the_site's_symmetry": true, "dopant's_move_ang": 0.0, "bonds_ang": ["Si 2.647", "Si 2.647", "Si 2.647", "Si 2.647"]}], "notes": ["Another site or form lies close, and the other methods might prefer it."]}, "lattice_strain": {"no_result": "It's left out, as this cell's k-mesh is too coarse. "}, "bands": {"method": "Each method is a self-consistent run in VASP 6.6.1 (our patched build) on the structure above, with a Gaussian smearing of 0.08 eV and no spin–orbit coupling. Our own script unfolds its orbitals by projecting them on the host's Bloch states. A doped cell's band edge is where most of the weight of the host's edge state has gone, so the dopant's own states may lie in the gap beyond it. Where the dopant splits degenerate states, an edge or valley is the mean of those that fold onto one k-point of the cell. Changes are from the same cell with no dopant, and an edge's own shift is against the mean potential at the cores of the host's atoms beyond the dopant's neighbours. A share on an atom is that of the weight within all the atoms' spheres. Carriers count as free where over half of their orbital (or 35%, if that gives a whole number of them) lies on the host's few states nearest the edge, or nearly all on its nearest dozen, and the edge itself holds some. Two filled orbitals that share one such state evenly count as one. The plane waves reach 330 eV, with the PAW files Ge_GW, Si_GW and Te_GW. The undoped host's Fermi surface for that many carriers comes from fine k-meshes of its primitive cell, in the same method, at 0 K, and gives the rigid bands' values. The unfolded band's shift and slope at 2 pairs of k-points then give the values with the dopant, and those with the same carriers in a uniform background in its place. Those points lie away from the array's Bragg planes, on HSE06's surface for the nearest of 0.5, 1, 2 or 3 carriers in the cell. An ordered array also slows an orbital just by mixing in the host's states that it folds nearby, as a random alloy wouldn't. So the slope is divided by that which the same mixture of up to 14 of the nearest would have in the rigid bands. The Fermi level and the edges keep the array's repulsion between those states, except among nearly level ones, whose mean is taken. The optical mass is ne²/ε₀ωp², with ωp unscreened, so a measured plasma edge lies lower by about √ε∞. It has no enhancement by phonons. None of these functionals has the carriers' dynamical screening, which narrows a real doped crystal's gap, and only the hybrid has part of their exchange. The array folds host states near the conduction edge onto each other, and the dopant's self-consistent potential mixes them. The scattering potential is the root-mean-square matrix element between those that first become nearly level, about 0.21 eV from the edge and 0.57 Å⁻¹ apart, times the cell's volume. Where a second band is nearly level at the same wavevector, the mean includes the element with it too, which may be zero by symmetry. In the Born approximation the rate of scattering between them goes as its square. It isn't a mobility, and says nothing of scattering between other states. It's left out where the dopant mixes them strongly with further levels.", "known_error": "The masses missed our check against measured plasma energies: for 10 pairs of host and dopant, HSE06's median error was 32%, and the meta-GGAs' 19 to 34%. In HSE06, Mo in In₂O₃ got no mass, and counts as a miss. P in Ge was within 1%, Sn in In₂O₃ about 10% too light, C in GaAs 45% too heavy, and Nb in SrTiO₃ 65% too light. Two labs' masses for Al in ZnO themselves differ by a factor of 1.8. The rise of the absorption edge, or of the Fermi level over the valence edge, missed our check: for 10 donors in oxides and GaN, HSE06's was always above the measured one, by a median of 0.24 eV, or 82%, and the meta-GGAs' by 0.23 to 0.29 eV. It had the right order in 39 of the 41 pairs of one lab's samples that differ by over 0.05 eV. The gap's narrowing by carriers missed our check: for Si in β-Ga₂O₃ and Zn in GaAs, HSE06 gave only about 12% of that inferred from measurements, and the meta-GGAs about 5%. Which of a dopant's carriers are bound, and its own levels, weren't checked against measurements, and one dopant in a cell can't be a mixture of charge states. Mo on 6.25% of In₂O₃'s In sites has no free electrons here in HSE06, though measured Mo-doped films have 2 to 5×10²⁰ cm⁻³. In our tests on F in ZnO and Al in Si, a cutoff of 620 eV with finer grids moved the meta-GGAs' change of gap, Fermi level and mass by at most 1%. For Al in 54 atoms of Si, a finer k-mesh moved HSE06's by 3%, 1% and under 1%. The array's shape matters. For 147 dopants in two shapes of cell, scaled to one concentration, r²SCAN's change of gap differed by a median of 0.012 eV (28% of it), and for one in ten by over 0.04 eV, or more than its own size. Between two shapes of cell, for 120 donors and acceptors in r²SCAN, the dopant's effect on the Fermi level differed by a median of 0.006 eV (2% of its depth), and for one in ten by over 0.04 eV (9%). Its effect on the mass differed by under 4% of the mass for nine in ten.", "HSE06, a screened hybrid": {"k_mesh": "2×2×2, shifted off Γ", "spin": "It was run without spin.", "outcome": "The dopant mixes so strongly with the host's conduction band that its electrons are neither clearly free nor clearly bound, so they are given no number, Fermi level or mass.", "undoped_gap_eV": 0.905, "gap_change_eV": -0.031, "conduction_edge": {"shift_eV": -0.071, "weight_kept_percent": 98, "on_the_dopant_percent": 2.5}, "valence_edge": {"shift_eV": -0.04, "weight_kept_percent": 98, "on_the_dopant_percent": 1.1}, "next_valleys": [{"band": "conduction", "at": "0.33 of the way from Γ to Z", "from_the_edge_when_undoped_eV": 0.18, "change_eV": -0.061}], "scattering_potential_for_electrons_eV_ang3": 29.0}, "r²SCAN, a meta-GGA": {"k_mesh": "3×3×3, through Γ", "spin": "It was started with a moment, and lost it.", "outcome": "Each dopant gives 2 free electrons to the host's conduction band, or 7.5×10²⁰ cm⁻³.", "undoped_gap_eV": 0.553, "gap_change_eV": -0.016, "conduction_edge": {"shift_eV": -0.059, "weight_kept_percent": 97, "on_the_dopant_percent": 2.6}, "valence_edge": {"shift_eV": -0.044, "weight_kept_percent": 98, "on_the_dopant_percent": 1.1}, "next_valleys": [{"band": "conduction", "at": "0.33 of the way from Γ to Z", "from_the_edge_when_undoped_eV": 0.189, "change_eV": -0.048}], "free_electrons": {"undoped_in_a_uniform_background": {"gap_change_eV": -0.002, "fermi_level_above_the_conduction_edge_eV": 0.399, "optical_mass_in_electron_masses": 0.441, "unscreened_plasma_energy_eV": 1.53}, "undoped_with_rigid_bands": {"fermi_level_above_the_conduction_edge_eV": 0.403, "optical_mass_in_electron_masses": 0.442, "optical_mass_by_axis": {"across c": 0.451, "along c": 0.425}, "unscreened_plasma_energy_eV": 1.53, "states_at_the_fermi_level_per_eV_cm3": 4.2e+21}, "rigid_bands'_change_with_spin_orbit_coupling": {"fermi_level's_depth_eV": 0.0, "optical_mass_percent": 0}}, "scattering_potential_for_electrons_eV_ang3": 11.0, "notes": ["We couldn't follow the unfolded band at the sampled k-points, where the dopant mixes strongly with it or another band crosses it, so it's given no Fermi level or mass."]}, "TASK, a meta-GGA made for band gaps": {"k_mesh": "3×3×3, through Γ", "spin": "It was started with a moment, and lost it.", "outcome": "Each dopant gives 2 free electrons to the host's conduction band, or 7.5×10²⁰ cm⁻³.", "undoped_gap_eV": 0.757, "gap_change_eV": -0.032, "conduction_edge": {"shift_eV": -0.079, "weight_kept_percent": 98, "on_the_dopant_percent": 2.8}, "valence_edge": {"shift_eV": -0.047, "weight_kept_percent": 98, "on_the_dopant_percent": 1.1}, "next_valleys": [{"band": "conduction", "at": "0.33 of the way from Γ to Z", "from_the_edge_when_undoped_eV": 0.254, "change_eV": -0.054}], "free_electrons": {"undoped_in_a_uniform_background": {"gap_change_eV": -0.024, "fermi_level_above_the_conduction_edge_eV": 0.463, "optical_mass_in_electron_masses": 0.428, "unscreened_plasma_energy_eV": 1.56}, "undoped_with_rigid_bands": {"fermi_level_above_the_conduction_edge_eV": 0.456, "optical_mass_in_electron_masses": 0.431, "optical_mass_by_axis": {"across c": 0.447, "along c": 0.403}, "unscreened_plasma_energy_eV": 1.55, "states_at_the_fermi_level_per_eV_cm3": 4e+21}}, "scattering_potential_for_electrons_eV_ang3": 21.0, "notes": ["We couldn't follow the unfolded band at the sampled k-points, where the dopant mixes strongly with it or another band crosses it, so it's given no Fermi level or mass."]}, "LAK, a meta-GGA made for gaps and bonding": {"k_mesh": "3×3×3, through Γ", "spin": "It was started with a moment, and lost it.", "outcome": "The dopant mixes so strongly with the host's conduction band that its electrons are neither clearly free nor clearly bound, so they are given no number, Fermi level or mass.", "undoped_gap_eV": 0.928, "gap_change_eV": -0.027, "conduction_edge": {"shift_eV": -0.067, "weight_kept_percent": 97, "on_the_dopant_percent": 3.5}, "valence_edge": {"shift_eV": -0.04, "weight_kept_percent": 99, "on_the_dopant_percent": 1.1}, "next_valleys": [{"band": "conduction", "at": "0.33 of the way from Γ to Z", "from_the_edge_when_undoped_eV": 0.156, "change_eV": -0.051}], "scattering_potential_for_electrons_eV_ang3": 23.0}, "agreement": "The methods that give one agree on the number of free carriers. At the undoped lattice the gap narrows in HSE06, r²SCAN, TASK and LAK."}, "run_times": ["PBEsol relaxation of a doped cell in VASP, 12 runs (64 atoms): 168 to 737 s each on 8 vCPUs (AMD EPYC, Intel Xeon).", "r²SCAN relaxation of a doped cell in VASP, 7 runs (64 to 128 atoms): 515 to 1,767 s each on 32 vCPUs (AMD EPYC, Intel Xeon).", "r²SCAN relaxation of a doped cell in VASP (64 atoms): 550 s on 16 vCPUs (AMD EPYC).", "r²SCAN bands of the doped cell in VASP, 2 runs (128 atoms): 1,571 to 2,161 s each on 32 vCPUs (AMD EPYC, Intel Xeon).", "r²SCAN bands of the undoped cell in VASP (128 atoms): 1,054 s on 32 vCPUs (Intel Xeon).", "r²SCAN bands of the undoped cell with carriers in a uniform background in VASP (128 atoms): 1,034 s on 32 vCPUs (AMD EPYC).", "TASK bands of the doped cell in VASP (128 atoms): 2,275 s on 32 vCPUs (Intel Xeon).", "TASK bands of the undoped cell in VASP (128 atoms): 1,363 s on 32 vCPUs (Intel Xeon).", "TASK bands of the undoped cell with carriers in a uniform background in VASP (128 atoms): 1,302 s on 32 vCPUs (AMD EPYC).", "LAK bands of the doped cell in VASP (128 atoms): 3,005 s on 32 vCPUs (AMD EPYC).", "LAK bands of the undoped cell in VASP (128 atoms): 1,365 s on 32 vCPUs (AMD EPYC).", "LAK bands of the undoped cell with carriers in a uniform background in VASP (128 atoms): 1,048 s on 32 vCPUs (Intel Xeon).", "HSE06 bands of the doped cell in VASP (128 atoms): 15,904 s on 32 vCPUs (AMD EPYC).", "HSE06 bands of the undoped cell in VASP (128 atoms): 12,915 s on 32 vCPUs (AMD EPYC).", "HSE06 bands of the undoped cell with carriers in a uniform background in VASP (128 atoms): 12,018 s on 32 vCPUs (AMD EPYC).", "r²SCAN stress of the doped cell in VASP (128 atoms): 3,330 s on 32 vCPUs (AMD EPYC).", "r²SCAN stress of the undoped cell in VASP (128 atoms): 1,058 s on 32 vCPUs (AMD EPYC)."]}